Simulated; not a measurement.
{"formula": "Pt", "space_group": "Fm-3m", "property": "relaxed structure and ground state", "method": {"name": "r²SCAN+D3", "program": "dft", "in_general": "The crystal is relaxed with density functional theory in a plane-wave PAW code, using r²SCAN+D3, with spin. That is r²SCAN, a meta-GGA functional, with the D3(BJ) correction for dispersion forces. DFT starts from a learned potential's guess (PET-MAD or PET-OMat) where that lies near the starting structure, and from the starting structure too where the guess goes far. A few collinear magnetic orders are tried wherever a moment survives, and the relaxation keeps the starting symmetry unless such an order lowers it. All this is at 0 K, for perfectly ordered crystals, without zero-point energy, spin–orbit coupling or a Hubbard U. D3 adds an attraction between pairs of atoms, whose strength goes by their elements and their numbers of neighbours. It is used with Becke–Johnson damping and without its three-body term. D4 has one, but its pair terms differ too, since they depend on charges and have other fitted numbers. In the binding between layers, chains or molecules, that difference outweighed the triples in about half of 38 crystals that we compared. For some elements the pairs' strength can change abruptly with the number of neighbours, which put steps of up to 75 meV per atom in the energies of their measured crystals as we scaled the cells. Such steps turned up with Cr, Mn, Fe, Co, Ni, Ge, Mo, Tc, Ru, Pd, In, Sn, W, Re, Tl and Pb, though seldom with some of them."}, "values": {"volume_Å3_per_atom": 15.08, "density_g_per_cm3": 21.48, "formation_energy_eV_per_atom": 0.0, "band_gap_eV": 0.0, "magnetic_order": "none"}, "structure": {"cell": {"a": 3.922}, "sites": [["Pt", "4a", 0, 0, 0]], "relaxed_in": "r²SCAN+D3", "starting_structure": "a measured one from the Crystallography Open Database", "before_relaxation": {"space_group": "Fm-3m", "cell": {"a": 3.922}, "sites": [["Pt", "4a", 0, 0, 0]]}}, "measured": ["Measured at an unlisted temperature: a = 3.922 Å (Ochi et al., Inorganic Chemistry, 2013; COD 4334349). The relaxed volume is the same."], "notes_on_the_results": {"notes": ["Relaxed Pt: space group Fm-3m, 1 atom in the primitive cell, 15.08 Å³ per atom, 21.48 g/cm³", "Neighbours: Pt has 12 Pt at 2.77 Å [cuboctahedron].", "Formation energy: 0.000 eV per atom, from fcc Pt (space group Fm-3m).", "Magnetism: no moments. No lower state came from starting with parallel or opposed spins.", "Band gap (r²SCAN+D3): none, so it is a metal. The density of states at the Fermi level, averaged over about 0.1 eV, is 1.86 per eV per atom."]}, "run_times": {"this_calculation": ["r²SCAN+D3 single point, 6 runs: from 1 s (1 atom, 15×15×15 k-mesh, light settings) to 8 s (2 atoms, 2,048 k-points, spin-polarised, light settings) on 4 vCPUs, summing to 26 s.", "r²SCAN+D3 relaxation, 2 runs (1 atom): 5 s (18×18×18 k-mesh, 6 steps) and 6 s (24×24×24 k-mesh, 4 steps) on 4 vCPUs (AMD EPYC).", "r²SCAN+D3 single point with band energies (1 atom, 14×14×14 k-mesh, bands at 413 k-points): 2 s on 4 vCPUs (AMD EPYC).", "s-dftd3, D3 dispersion energies at several volumes (1 atom): 1 s on 4 vCPUs (AMD EPYC).", "Together these used 2.7 vCPU-minutes."]}}